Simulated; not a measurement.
{"formula": "MgCdZn2Te4", "space_group": "I-42m", "property": "point defect", "of": {"defect": "Li on Mg's site"}, "method": {"name": "DD-RSH-CAM supercell at one k-point, with the atoms held where r²SCAN+rVV10 left them after a search in PBEsol, and corrected for its size", "program": "VASP 6.6.1, with our DFT code for the band gap and the permittivities, and pydefect 0.10.1 for the correction", "known_error": "Four deep acceptors' levels were 0.4 to 1.2 eV deeper than measured."}, "notes": ["Charges from +1 to −1 were calculated, in a supercell of 48 atoms whose images lie 11.7 Å apart. There, at one mean-value k-point, away from Γ, VASP relaxed nine defect structures with PBEsol, and then, with r²SCAN+rVV10, the best at each charge that the defect held. A relaxation stops, often at its first step in the second functional, once it is predicted to gain under 4 meV more in the first or 8 meV in the second, and that gain is counted. One that runs out of steps may have up to 50 meV left. The size correction (after Kumagai and Oba) uses a static permittivity of 9.5 to 9.6 by axis.", "The remaining notes are on the crystal's structure and ground state.", "The gap in r²SCAN+rVV10 is typically 20 to 30% too narrow, by our tests.", "With spin–orbit coupling a gap in r²SCAN+rVV10 is usually too narrow, so it needn't be nearer the real one than the gap without."], "caution": "Some of these results are doubtful; see the notes after them.", "values": {"stable_charges": null, "transition_levels": null}, "structure": {"cell": {"a": 6.249, "c": 12.684}, "sites": [["Mg", "2a", 0, 0, 0], ["Cd", "2b", 0, 0, 0.5], ["Zn", "4d", 0, 0.5, 0.25], ["Te", "8i", 0.2469, 0.2469, 0.134]], "relaxed_in": "r²SCAN+rVV10", "starting_structure": "a calculated one from the Alexandria database"}, "ground_state": {"method": "r²SCAN+rVV10", "program": "our DFT code", "energy_above_hull_meV_per_atom": 17, "magnetic_order": "none"}, "notes_on_the_results": {"notes": ["VASP then ran DD-RSH-CAM on three of the defect's structures and on the perfect cell, with the atoms held. Those are the states that were stable in r²SCAN or might become so, and the hybrid hasn't tested any other charge. The valence-band top is the perfect cell's highest level, moved by r²SCAN's step from its k-point to the true top, and the gap of 2.7 eV is DD-RSH-CAM's by our DFT code. These values leave out spin–orbit coupling, which narrows the ground state's gap by 0.27 eV. DD-RSH-CAM's share of exact exchange falls from 100% at short range to 14% at long range, which is the inverse of the crystal's electronic permittivity, and is half way between at 0.4 Å.", "Its levels in DD-RSH-CAM aren't settled, since at a charge of 0 a carrier has a wide orbital, which in so small a cell gains up to 0.2 eV too much by exchange with itself.", "Counting from the valence-band top, the study from r²SCAN+rVV10's energies, in HSE06's gap of 2.2 eV, has (0/−1) shallow, about 0.074 eV from the valence-band top by a hydrogen-like model.", "These further numbers aren't settled. By DD-RSH-CAM's own states, at +1, 0 and −1, (+1/0) lies 0.26 eV above the valence-band top, and (0/−1) lies 0.27 eV above the valence-band top. The energy of so spread a hole depends on the cell. At its one k-point, the perfect crystal's highest filled level lies 0.30 eV below the valence-band top, and the hole gains up to 0.23 eV by exchange with itself."]}, "run_times": {"this_property": ["Our DFT code, r²SCAN DFPT permittivity and Born charges with their ground state (8 atoms, 75 k-points, 6×6×6 k-mesh for the density and further k-points of its own for the field's response): 36 s on 16 vCPUs (AMD EPYC).", "Our DFT code, RPA@r²SCAN dielectric matrix at one q-point with its ground state (8 atoms, 4 k-points, 1,033 empty bands, 150 eV screening cutoff): 27 s on 16 vCPUs (AMD EPYC).", "Our DFT code, DD-RSH-CAM single point (8 atoms, 75 k-points): 55 s on 16 vCPUs (AMD EPYC).", "Our DFT code, DD-RSH-CAM's screened stand-in single point with band energies (8 atoms, 75 k-points, bands at 3 k-points): 1.8 min on 16 vCPUs (AMD EPYC).", "Our DFT code, r²SCAN single point, 2 runs (8 atoms): 4 s (36 k-points) and 11 s (147 k-points) on 4 vCPUs.", "Our DFT code, r²SCAN single point with band energies, 2 runs (8 atoms, 36 k-points): 6 s (bands at 17 k-points) and 15 s (bands at 39 k-points) on 4 vCPUs (AMD EPYC).", "Our DFT code, HSE06 single point with band energies (8 atoms, 75 k-points, bands at 3 k-points): 95 s on 16 vCPUs (AMD EPYC).", "Our DFT code, r²SCAN single point with band energies (8 atoms, 75 k-points, bands at 4 k-points): 10 s on 4 vCPUs (AMD EPYC).", "Our DFT code, r²SCAN DFPT Γ-point phonons, permittivity and Born charges with their ground state (8 atoms, 75 k-points, 6×6×6 k-mesh for the density and further k-points of its own for the field's response): 44 s on 16 vCPUs (AMD EPYC).", "pydefect, finite-size charge corrections, 10 runs: 2 to 3 s each on 4 vCPUs (AMD EPYC), summing to 22 s.", "Its runs, timed or not, include those on the perfect crystal, and the semilocal search for the defect's structures."]}}